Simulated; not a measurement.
{"material": "amorphous SiO₂/largely crystalline HfO₂ with an oxide layer of 75% Mo and 25% Ge", "family": "dipole layers between amorphous silica and largely crystalline hafnia", "design": {"dopant": "Ge", "codopant": "Mo", "share": 75}, "added_cations_1e14_per_cm2": {"Ge": 1.81, "Mo": 5.44}, "method": "Learned potentials made this structure. NEP89 quenched the two films, and PET-MAD relaxed them, and then, with every mass set to 25 u, melted the middle of the stack at 5000 K, held it at 3200 K for 4.5 ps, cooled it to 1400 K in 9 ps and then to 100 K, and relaxed it. r²SCAN at 500 eV (PAW, Γ point, dipole correction) then relaxed it for up to 12 steps, towards 0.12 eV/Å. Atoms tagged 0 stayed where the potentials put them, and those tagged 2 moved as one body. The undoped stacks' and crystalline oxides' values were calculated beforehand in the DFT code, with the same PAW files. A threshold shift is the vacuum step of a blank, which is the same stack with a layer of HfO₂, less this stack's.", "check_against_measurements": "This method missed its check: for six elements, differences between mean shifts were 0.32 V off, where 0.25 was allowed and predicting no change gives 0.44. That supports a large change's direction, and not its size. The other quantities are unchecked. No measured shift was compared for Ge. No measured shift was compared for Mo.", "limits": "There is no silicon channel, gate metal or fixed charge, and the layer was put at the interface by hand. The potentials have no explicit long-range electrostatics. PET-MAD's energies favour large dipoles more than r²SCAN's do, so it probably exaggerates differences between layers. The slab's free faces can set its gap. The melt's height is fixed by an assumed volume for each oxide, which the added thickness mostly repeats.", "note": "This is one small glass. Its step scatters from glass to glass by 0.6 to 1.2 V, depending on the layer, so only the mean of many is a prediction. A state's shares are as the DFT code divides it among the atoms, and another division would give other shares.", "zero_of_the_shifts": "The blank only adds HfO₂ to HfO₂, which should shift nothing, yet its vacuum step lies 0.26 ± 0.05 V from that of the stack with no layer, for an unknown cause. So the zero of these shifts is unsure by about that much, and those from the blank were mostly more negative than the measured ones. This layer's mean shift is negative from the blank and positive from the stack with no layer, so the calculation doesn't show which way it moves a threshold.", "threshold_shift_of_all_cells_V": {"mean": -0.179, "standard_error": 0.084, "cells": 123, "mean_from_the_stack_with_no_layer": 0.086}, "r2SCAN": {"vacuum_step_hafnia_less_silica_eV": -1.253, "slab_gap_eV": 2.985, "highest_filled_state_shares": {"O": 0.95, "Si": 0.0, "Hf": 0.04, "Mo": 0.0, "Ge": 0.0}, "lowest_empty_state_shares": {"O": 0.37, "Si": 0.0, "Hf": 0.03, "Mo": 0.6, "Ge": 0.0}, "threshold_shift_V": 0.302, "largest_force_left_eV_per_angstrom": 0.096, "dopants": {"Ge": {"effective_coordination_number": 3.99, "oxygen_bond_angstrom": 1.748, "share_of_its_oxygens_on_Si": 0.75, "share_of_its_oxygens_on_Hf": 0.0}, "Mo": {"effective_coordination_number": 3.8, "oxygen_bond_angstrom": 1.784, "share_of_its_oxygens_on_Si": 0.0, "share_of_its_oxygens_on_Hf": 0.41}}, "Si_O_Si_bridges": 45, "oxygens_on_one_Si": 6, "O_O_bonds": 0}, "structure_from_the_learned_potentials": {"cell_angstrom": [10.5, 10.5, 30.0], "elements": "O O O O Si O O Si O O O Si O O Si O O Si O O O O O O O O O O Si O Si O Si O O Si O Si O O O O Si O Si O O Si O O Si Si Si O O Si O O O O O Si Si O Si Si O Si Si Si O O O O O O O O O O Hf Hf Hf Hf Hf O Hf O O Hf Hf O O O O O O O O Hf O O O Hf Hf O Hf O O Hf Hf O Hf O O Hf O O O O O O Hf O O Hf Hf Hf O O Hf Hf Hf O Hf O O O O O O O O O Mo O Mo O O O O O O O O O O O O O O O Ge Mo O Mo O Mo O O Mo O O Ge", "tags": "010000101011000010001100101101100111011101101010101010001111111000110110212121212221211122121222221122121221111222212111122112112111222211111221111111111111111111111111111111", "positions_angstrom": [[1.927, 1.31, 7.477], [8.698, 8.459, 11.988], [3.949, 4.829, 5.706], [0.362, 1.265, 5.356], [1.901, 1.433, 5.844], [4.692, 8.739, 5.222], [3.641, 6.57, 12.269], [2.369, 4.428, 5.836], [1.06, 1.657, 12.234], [0.579, 6.617, 7.279], [10.178, 7.508, 13.907], [6.408, 6.895, 10.059], [9.398, 4.539, 7.057], [5.057, 4.369, 7.906], [8.849, 8.543, 5.901], [2.846, 0.21, 5.329], [0.597, 9.585, 11.686], [0.757, 1.27, 8.593], [10.086, 7.746, 5.18], [2.122, 8.178, 5.7], [9.111, 0.592, 12.147], [0.577, 6.852, 11.561], [7.41, 8.107, 5.268], [7.438, 3.297, 8.282], [5.473, 2.872, 9.989], [5.612, 6.641, 6.515], [5.261, 7.811, 9.314], [2.494, 8.344, 10.554], [5.364, 5.053, 6.475], [0.684, 4.156, 11.646], [4.507, 2.84, 11.285], [6.166, 9.104, 7.34], [8.04, 3.655, 6.805], [2.943, 3.033, 10.918], [10.469, 5.214, 9.393], [8.947, 8.436, 9.053], [9.86, 1.13, 7.789], [0.16, 0.366, 12.574], [4.656, 1.319, 11.818], [0.7, 2.454, 9.676], [2.357, 2.89, 5.282], [8.583, 9.865, 9.767], [9.666, 7.232, 12.386], [6.804, 4.389, 5.994], [1.367, 2.798, 11.124], [1.598, 4.3, 7.291], [4.437, 9.176, 11.945], [5.981, 8.136, 6.032], [6.738, 10.236, 11.576], [1.528, 5.65, 5.081], [5.184, 10.4, 11.224], [9.491, 1.085, 6.201], [6.139, 3.936, 9.009], [8.904, 10.156, 5.75], [3.611, 9.394, 7.528], [0.962, 7.053, 5.762], [4.964, 4.063, 12.252], [10.492, 8.18, 9.462], [7.884, 7.392, 9.657], [1.222, 10.437, 9.382], [6.466, 5.321, 9.726], [8.278, 9.917, 11.384], [3.214, 8.128, 12.022], [8.875, 8.168, 7.475], [4.966, 9.235, 8.418], [0.256, 5.11, 7.795], [2.398, 8.505, 13.369], [10.452, 5.432, 11.006], [3.306, 9.262, 5.928], [1.094, 9.081, 10.23], [4.993, 10.367, 9.578], [8.444, 2.309, 5.981], [2.513, 6.621, 24.857], [0.864, 0.111, 19.451], [2.509, 1.372, 24.86], [4.26, 0.185, 19.419], [6.011, 9.061, 24.916], [0.601, 5.594, 19.305], [4.258, 1.411, 22.906], [1.384, 8.302, 15.938], [9.511, 5.25, 23.386], [4.261, 2.665, 24.49], [0.762, 7.913, 24.487], [9.477, 4.263, 19.685], [7.76, 7.914, 24.487], [7.727, 8.331, 19.246], [0.748, 6.936, 20.838], [9.427, 0.298, 21.134], [7.76, 1.414, 22.905], [0.761, 2.663, 24.488], [0.771, 1.672, 20.732], [2.512, 9.062, 24.919], [2.447, 8.085, 21.073], [0.762, 4.135, 23.099], [0.757, 1.413, 22.904], [2.511, 3.813, 24.917], [9.51, 6.618, 24.858], [7.758, 6.664, 22.903], [6.125, 1.873, 17.069], [2.598, 9.529, 19.69], [6.009, 6.62, 24.857], [9.511, 3.809, 24.911], [2.431, 5.531, 21.18], [2.513, 0.0, 23.391], [9.416, 9.642, 19.321], [6.011, 1.372, 24.86], [6.011, 5.25, 23.387], [7.804, 2.946, 19.082], [9.513, 5.555, 21.28], [7.761, 6.961, 20.758], [4.333, 1.659, 20.781], [7.76, 9.387, 23.1], [6.011, 0.0, 23.39], [9.512, 9.058, 24.911], [6.012, 3.812, 24.914], [7.724, 1.612, 20.814], [4.259, 6.662, 22.901], [7.777, 5.476, 19.345], [4.184, 8.204, 19.217], [9.45, 2.823, 21.082], [9.049, 5.774, 11.856], [4.261, 4.135, 23.1], [4.26, 7.912, 24.488], [9.606, 8.107, 20.799], [2.832, 3.57, 17.442], [7.761, 2.665, 24.488], [5.939, 9.41, 19.488], [6.03, 4.298, 19.515], [4.261, 9.385, 23.101], [2.609, 2.809, 20.672], [2.328, 4.368, 19.314], [4.236, 6.836, 20.759], [9.512, 10.5, 23.388], [0.765, 9.386, 23.101], [2.511, 5.25, 23.387], [7.76, 4.136, 23.099], [6.047, 0.259, 21.24], [6.015, 5.534, 21.213], [5.823, 4.627, 17.244], [5.97, 8.015, 20.999], [0.62, 3.1, 19.223], [9.511, 1.368, 24.86], [0.76, 6.661, 22.903], [8.725, 3.212, 16.612], [5.853, 5.979, 16.09], [4.24, 5.312, 19.394], [8.158, 1.826, 17.401], [7.007, 2.401, 13.897], [0.369, 10.33, 14.102], [4.702, 2.726, 18.968], [6.054, 2.86, 21.02], [9.601, 1.012, 17.95], [4.56, 6.974, 16.428], [2.303, 6.056, 17.49], [5.484, 0.101, 14.346], [10.106, 6.221, 16.874], [0.933, 8.191, 18.88], [2.559, 0.33, 21.296], [6.227, 6.826, 11.685], [7.31, 6.94, 16.571], [6.144, 9.364, 17.312], [9.256, 9.037, 17.219], [5.16, 5.764, 12.579], [7.629, 8.864, 16.442], [3.28, 0.902, 17.139], [0.968, 7.119, 17.302], [4.573, 2.583, 15.353], [4.115, 2.367, 17.13], [7.583, 8.833, 14.757], [7.592, 0.331, 19.201], [6.185, 1.467, 15.04], [7.8, 0.583, 15.984], [5.745, 5.686, 14.255], [0.945, 8.673, 14.28]]}, "structure_after_r2SCAN": {"cell_angstrom": [10.5, 10.5, 30.0], "elements": "O O O O Si O O Si O O O Si O O Si O O Si O O O O O O O O O O Si O Si O Si O O Si O Si O O O O Si O Si O O Si O O Si Si Si O O Si O O O O O Si Si O Si Si O Si Si Si O O O O O O O O O O Hf Hf Hf Hf Hf O Hf O O Hf Hf O O O O O O O O Hf O O O Hf Hf O Hf O O Hf Hf O Hf O O Hf O O O O O O Hf O O Hf Hf Hf O O Hf Hf Hf O Hf O O O O O O O O O Mo O Mo O O O O O O O O O O O O O O O Ge Mo O Mo O Mo O O Mo O O Ge", "tags": "010000101011000010001100101101100111011101101010101010001111111000110110212121212221211122121222221122121221111222212111122112112111222211111221111111111111111111111111111111", "positions_angstrom": [[1.927, 1.31, 7.477], [8.624, 8.484, 11.954], [3.949, 4.829, 5.706], [0.362, 1.265, 5.356], [1.901, 1.433, 5.844], [4.692, 8.739, 5.222], [3.559, 6.598, 12.236], [2.369, 4.428, 5.836], [1.027, 1.678, 12.174], [0.579, 6.617, 7.279], [10.079, 7.556, 13.877], [6.367, 6.891, 10.04], [9.398, 4.539, 7.057], [5.057, 4.369, 7.906], [8.849, 8.543, 5.901], [2.846, 0.21, 5.329], [0.534, 9.604, 11.686], [0.757, 1.27, 8.593], [10.086, 7.746, 5.18], [2.122, 8.178, 5.7], [9.051, 0.637, 12.068], [0.507, 6.877, 11.549], [7.41, 8.107, 5.268], [7.438, 3.297, 8.282], [5.456, 2.87, 9.98], [5.612, 6.641, 6.515], [5.222, 7.801, 9.291], [2.429, 8.352, 10.551], [5.364, 5.053, 6.475], [0.632, 4.176, 11.635], [4.456, 2.867, 11.248], [6.166, 9.104, 7.34], [8.04, 3.655, 6.805], [2.901, 3.081, 10.859], [10.443, 5.232, 9.386], [8.884, 8.455, 9.048], [9.86, 1.13, 7.789], [0.09, 0.42, 12.521], [4.565, 1.345, 11.785], [0.67, 2.483, 9.64], [2.357, 2.89, 5.282], [8.465, 9.877, 9.74], [9.584, 7.251, 12.358], [6.804, 4.389, 5.994], [1.331, 2.837, 11.086], [1.598, 4.3, 7.291], [4.347, 9.211, 11.953], [5.981, 8.136, 6.032], [6.66, 10.257, 11.62], [1.528, 5.65, 5.081], [5.115, 10.42, 11.229], [9.491, 1.085, 6.201], [6.137, 3.931, 9.007], [8.904, 10.156, 5.75], [3.611, 9.394, 7.528], [0.962, 7.053, 5.762], [4.887, 4.102, 12.211], [10.426, 8.221, 9.469], [7.839, 7.385, 9.629], [1.208, 10.454, 9.4], [6.442, 5.313, 9.736], [8.193, 9.944, 11.363], [3.13, 8.156, 12.026], [8.875, 8.168, 7.475], [4.966, 9.235, 8.418], [0.256, 5.11, 7.795], [2.309, 8.505, 13.381], [10.397, 5.449, 10.996], [3.306, 9.262, 5.928], [1.04, 9.098, 10.235], [4.98, 10.361, 9.58], [8.444, 2.309, 5.981], [2.128, 7.118, 24.749], [0.484, 0.535, 19.362], [2.124, 1.868, 24.752], [3.886, 0.596, 19.344], [5.626, 9.558, 24.808], [0.194, 6.066, 19.176], [3.873, 1.908, 22.798], [1.158, 8.512, 15.929], [9.127, 5.746, 23.278], [3.877, 3.161, 24.382], [0.378, 8.41, 24.379], [9.09, 4.712, 19.592], [7.375, 8.41, 24.379], [7.364, 8.756, 19.14], [0.376, 7.402, 20.736], [9.046, 0.768, 21.026], [7.376, 1.91, 22.797], [0.377, 3.16, 24.38], [0.405, 2.124, 20.62], [2.127, 9.558, 24.811], [2.076, 8.55, 20.993], [0.378, 4.632, 22.991], [0.372, 1.909, 22.796], [2.127, 4.309, 24.809], [9.125, 7.114, 24.75], [7.374, 7.16, 22.795], [5.765, 2.172, 16.993], [2.22, 9.957, 19.588], [5.625, 7.117, 24.75], [9.127, 4.306, 24.803], [2.029, 5.991, 21.05], [2.129, 0.496, 23.283], [9.043, 10.086, 19.231], [5.626, 1.868, 24.752], [5.626, 5.747, 23.279], [7.452, 3.37, 18.952], [9.137, 6.028, 21.171], [7.379, 7.406, 20.653], [3.962, 2.101, 20.673], [7.376, 9.883, 22.992], [5.626, 0.497, 23.282], [9.127, 9.554, 24.803], [5.627, 4.308, 24.806], [7.341, 2.061, 20.706], [3.874, 7.158, 22.793], [7.393, 5.907, 19.252], [3.797, 8.61, 19.102], [9.064, 3.286, 20.981], [8.983, 5.788, 11.829], [3.876, 4.631, 22.992], [3.876, 8.409, 24.38], [9.237, 8.579, 20.703], [2.48, 3.857, 17.375], [7.377, 3.161, 24.38], [5.56, 9.837, 19.361], [5.654, 4.721, 19.415], [3.876, 9.881, 22.993], [2.247, 3.248, 20.519], [1.937, 4.815, 19.172], [3.86, 7.271, 20.648], [9.128, 10.996, 23.28], [0.38, 9.883, 22.993], [2.127, 5.746, 23.279], [7.376, 4.633, 22.991], [5.682, 0.724, 21.128], [5.642, 6.007, 21.108], [5.475, 4.963, 17.192], [5.589, 8.474, 20.88], [0.23, 3.557, 19.121], [9.127, 1.864, 24.752], [0.376, 7.157, 22.795], [8.258, 3.547, 16.382], [5.573, 6.283, 16.0], [3.867, 5.703, 19.321], [7.781, 2.216, 17.306], [6.662, 2.447, 13.739], [0.273, 10.409, 14.053], [4.401, 3.09, 18.854], [5.688, 3.324, 20.932], [9.248, 1.447, 17.843], [4.215, 7.24, 16.179], [1.97, 6.308, 17.463], [5.1, 0.264, 14.393], [9.752, 6.565, 16.786], [0.606, 8.58, 18.786], [2.17, 0.8, 21.185], [6.161, 6.853, 11.66], [6.955, 7.298, 16.526], [5.775, 9.686, 17.207], [8.934, 9.418, 17.158], [5.076, 5.801, 12.534], [7.316, 9.256, 16.371], [2.981, 1.218, 17.052], [0.632, 7.392, 17.293], [4.265, 2.863, 15.236], [3.784, 2.698, 17.031], [7.344, 9.105, 14.692], [7.222, 0.76, 19.087], [5.818, 1.67, 14.978], [7.444, 0.859, 15.937], [5.636, 5.798, 14.211], [0.825, 8.749, 14.224]]}, "run_times": ["melt and quench of 2 cells with the learned potential PET-MAD, 64 runs (174 atoms): 3,781 to 7,024 s each on 4 vCPUs (AMD EPYC, Intel Xeon).", "r²SCAN relaxation, 128 runs (174 atoms): 132 to 1,080 s each on 16 vCPUs (AMD EPYC, Intel Xeon).", "HSE06 single point, 3 runs (174 atoms): 662 to 1,084 s each on 16 vCPUs (AMD EPYC, Intel Xeon)."]}